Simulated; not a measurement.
{"series": "A free film of tetragonal (P4₂/nmc) HfO2 with (110) faces, 2 layers of cations thick, bare", "what_changes": "the strain", "about": "These values are gathered from the members' own records, and the series may have further members that aren't given here. A pair of members is compared in the methods that have both. The methods disagree on it if two put it in opposite orders, each by more than any stated margin, and it's otherwise too close to tell if one is within that margin. Signs are counted likewise. A percentage is null where the mean size is within the margin. Agreement between methods doesn't show that they're right.", "quantities": [{"quantity": "the film's energy over the compound's usual crystal, in meV per cation", "methods_and_checks": ["Single points, in VASP unless another code is named, on r²SCAN+rVV10 structures that the learned potential PET-MAD searched, at 0 K with static nuclei. One-shot HSE06 is HSE06's energy and levels on r²SCAN+rVV10's orbitals, without self-consistency. r²SCAN+rVV10's bare surface energies, as means over Wulff shapes, against 17 measured on oxides, nearly all by calorimetry on powders: 28% off on average (our mark is 25%), and 7 are too large in size; the changes between them are 79% off (mark 50%), and 37 of 49 go the right way. This missed our marks. The measurements disagree too: monoclinic ZrO2 has 3.45 J/m² by its heat of solution (Radha et al., 2009), and 1.93 by that of adsorbing water (Drazin and Castro, 2015). r²SCAN+rVV10's shifts of the outer atoms, against 18 from diffraction on TiO2, Al2O3, MgO and ZnO: 64% off on average (our mark is 40%), and 12 are too large in size; 16 of 18 have the right sign. This missed our marks. A search with twice the effort, from another seed, found a lower form, by over 0.02 J/m², in 0 of 40 bare films that keep their phase. The largest gain was 0.00 J/m², or 0% of their mean surface energy. The records give the forms so found, but a film with no such start may have missed as much."], "members": [{"member": "at its crystal's own lattice", "note": "It keeps its phase only while its symmetry is held.", "r²SCAN+rVV10": 2714.2, "r²SCAN": 2532.1, "PBEsol": 2378.4, "LDA": 2585.3, "one-shot HSE06": 2438.0, "HSE06": 2429.2}, {"member": "with its lattice free", "note": "It has left its phase, as it was cut.", "r²SCAN+rVV10": 929.3, "r²SCAN": 749.0, "PBEsol": 699.1, "LDA": 885.3, "one-shot HSE06": 620.5, "HSE06": 619.7}], "agreement": {"margin": 8.0, "all methods": {"on_each_member's_sign": {"agree": 2, "disagree": 0}, "on_each_pair's_order": {"agree": 1, "disagree": 0}}, "r²SCAN against r²SCAN+rVV10": {"on_each_member's_sign": {"agree": 2, "disagree": 0}, "on_each_pair's_order": {"agree": 1, "disagree": 0}, "mean_difference": -181.0, "mean_absolute_difference_as_percent_of_the_mean_size": 9.9, "mean_absolute_difference_in_changes_between_members_as_percent_of_their_mean_size": 0.1}, "PBEsol against r²SCAN+rVV10": {"on_each_member's_sign": {"agree": 2, "disagree": 0}, "on_each_pair's_order": {"agree": 1, "disagree": 0}, "mean_difference": -283.0, "mean_absolute_difference_as_percent_of_the_mean_size": 15.5, "mean_absolute_difference_in_changes_between_members_as_percent_of_their_mean_size": 5.9}, "LDA against r²SCAN+rVV10": {"on_each_member's_sign": {"agree": 2, "disagree": 0}, "on_each_pair's_order": {"agree": 1, "disagree": 0}, "mean_difference": -86.4, "mean_absolute_difference_as_percent_of_the_mean_size": 4.7, "mean_absolute_difference_in_changes_between_members_as_percent_of_their_mean_size": 4.8}, "one-shot HSE06 against r²SCAN+rVV10": {"on_each_member's_sign": {"agree": 2, "disagree": 0}, "on_each_pair's_order": {"agree": 1, "disagree": 0}, "mean_difference": -292.0, "mean_absolute_difference_as_percent_of_the_mean_size": 16.1, "mean_absolute_difference_in_changes_between_members_as_percent_of_their_mean_size": 1.8}, "HSE06 against r²SCAN+rVV10": {"on_each_member's_sign": {"agree": 2, "disagree": 0}, "on_each_pair's_order": {"agree": 1, "disagree": 0}, "mean_difference": -297.0, "mean_absolute_difference_as_percent_of_the_mean_size": 16.3, "mean_absolute_difference_in_changes_between_members_as_percent_of_their_mean_size": 1.4}}}, {"quantity": "the film's gap, in eV", "methods_and_checks": ["Single points, in VASP unless another code is named, on r²SCAN+rVV10 structures that the learned potential PET-MAD searched, at 0 K with static nuclei. One-shot HSE06 is HSE06's energy and levels on r²SCAN+rVV10's orbitals, without self-consistency. The crystals' ionisation energies in HSE06, one-shot or self-consistent, against 9 from photoemission on oxides and GaN: 7% off on average (our mark is 10%), and 3 are too large in size; the changes between them are 71% off (mark 50%), and 24 of 27 go the right way. This missed our marks. A search with twice the effort, from another seed, found a lower form, by over 0.02 J/m², in 0 of 40 bare films that keep their phase. The largest gain was 0.00 J/m², or 0% of their mean surface energy. The records give the forms so found, but a film with no such start may have missed as much. One-shot gaps are wider than self-consistent ones by 10% in TiO2, 32% in CeO2, and within 5% of them in our other compounds that had both."], "members": [{"member": "at its crystal's own lattice", "note": "It keeps its phase only while its symmetry is held.", "r²SCAN+rVV10": 2.28, "one-shot HSE06": 3.27, "HSE06": 3.17}, {"member": "with its lattice free", "note": "It has left its phase, as it was cut.", "r²SCAN+rVV10": 5.6, "one-shot HSE06": 6.9, "HSE06": 6.78}], "agreement": {"margin": 0.05, "all methods": {"on_each_member's_sign": {"agree": 2, "disagree": 0}, "on_each_pair's_order": {"agree": 1, "disagree": 0}}, "one-shot HSE06 against r²SCAN+rVV10": {"on_each_member's_sign": {"agree": 2, "disagree": 0}, "on_each_pair's_order": {"agree": 1, "disagree": 0}, "mean_difference": 1.15, "mean_absolute_difference_as_percent_of_the_mean_size": 29.1, "mean_absolute_difference_in_changes_between_members_as_percent_of_their_mean_size": 9.3}, "HSE06 against r²SCAN+rVV10": {"on_each_member's_sign": {"agree": 2, "disagree": 0}, "on_each_pair's_order": {"agree": 1, "disagree": 0}, "mean_difference": 1.04, "mean_absolute_difference_as_percent_of_the_mean_size": 26.3, "mean_absolute_difference_in_changes_between_members_as_percent_of_their_mean_size": 8.7}}}]}